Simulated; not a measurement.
{"formula": "Rb2NaCmBr6", "space_group": "Fm-3m", "property": "electric field gradients and quadrupole couplings", "method": {"name": "r²SCAN+rVV10", "program": "dft", "known_error": "In our tests on 74 crystals, none a known magnet or with a U, 83 quadrupole couplings lay typically 10% from the measured ones, but small ones can be far off, and in four salts with nearly degenerate d orbitals Fe's Mössbauer splittings were mostly 1.6 to 3 times too large."}, "notes": ["The gradients are for atoms at rest. Vzz is the tensor's principal value of largest size. A coupling is the size of eQVzz/h, for the isotope's tabulated quadrupole moment Q (Stone, IAEA, INDC(NDS)-0833, 2021).", "Spin–orbit coupling is left out, which can move the gradients at and beside Cm. In our tests it moved some heavy elements' by next to nothing, and Bi's in Bi₂Se₃ by over half.", "The gradients are those of the magnetic state, whose order, uneven filling of the orbitals or slight distortion can give a site a gradient or an asymmetry that the structure's symmetry forbids. Where it makes a site's atoms differ, the largest is given. An NQR line leaves out the hyperfine field of that order, which would split it.", "The remaining notes are on the crystal's structure and ground state.", "Nearly all the compounds of Cm from which the hull is built are copies of like elements' compounds, so a missing competing phase is likelier than usual.", "The gap of a halide in r²SCAN+rVV10 is typically 25 to 35% too narrow, by our tests.", "With spin–orbit coupling a gap in r²SCAN+rVV10 is usually too narrow, so it needn't be nearer the real one than the gap without.", "r²SCAN+rVV10 can choose the wrong magnetic order, or give one to a crystal that really has none."], "caution": "The crystal's structure or ground state is in some doubt; see the notes after the results.", "structure": {"cell": {"a": 11.252}, "sites": [["Rb", "8c", 0.25, 0.25, 0.25], ["Na", "4a", 0, 0, 0], ["Cm", "4b", 0.5, 0.5, 0.5], ["Br", "24e", 0.2497, 0, 0]], "relaxed_in": "r²SCAN+rVV10", "starting_structure": "a guess, made by putting other elements into another crystal's structure, with its cell estimated from like compounds, by learned potentials and a fit to DFT's volumes"}, "values": {"sites": {"Rb": {"Vzz_1e21_V_per_m2": 0.0}, "Na": {"Vzz_1e21_V_per_m2": 0.0}, "Cm": {"Vzz_1e21_V_per_m2": 0.0}, "Br": {"Vzz_1e21_V_per_m2": 5.71, "asymmetry": 0.0, "Vzz_axis": "along ⟨100⟩ (along its bonds to Cm and Na)", "isotope": "79Br", "quadrupole_coupling_size_MHz": 42.6, "highest_NQR_line_MHz": 21.3}}}, "ground_state": {"method": "r²SCAN+rVV10", "program": "dft", "energy_above_hull_meV_per_atom": 52, "magnetic_order": "ferromagnetic", "kind_of_order_is_decided_in_this_method": false}, "notes_on_the_results": {"notes": ["Among the atoms of Br, Vzz lies along 3 different directions.", "By Löwdin's projections, Br's p orbital along the axis of Vzz holds 1.79 electrons, and the two across it 1.89 each on average. These counts move charge from anions to cations, so they compare only between sites with like neighbours, and to about 0.03 electron. In our tests an imbalance of under 0.2 electron followed the gradient poorly.", "The remaining notes are on the crystal's structure and ground state.", "The magnetic order is undecided, since the lowest states are too close to rank with confidence. The spins lie 8.0 Å or more apart and hardly couple, so they would be paramagnetic at all but the lowest temperatures.", "The gap depends on the order: in r²SCAN+rVV10 and on the same k-points, another state, with opposed spins and no net moment, has a gap that is 0.07 eV wider."]}, "run_times": {"this_property": ["r²SCAN+rVV10 single point with electric field gradients (10 atoms, 128 k-points, spin-polarised): 22 s on 4 vCPUs (AMD EPYC).", "r²SCAN+rVV10 single point (10 atoms, 128 k-points, spin-polarised): 23 s on 4 vCPUs (AMD EPYC).", "Together these used 3.0 vCPU-minutes."]}}